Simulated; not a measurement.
{"formula": "Hf2ON2", "space_group": "C2/m", "property": "electric field gradients and quadrupole couplings", "method": {"name": "r²SCAN", "program": "dft", "known_error": "In our tests on 74 crystals, 83 quadrupole couplings of various elements lay typically 10% from the measured ones, and within 25% four times in five, though small ones can be far off."}, "notes": ["The gradients are for atoms at rest. Vzz is the tensor's principal value of largest size. A coupling is the size of eQVzz/h, for the isotope's tabulated quadrupole moment Q (Stone, IAEA, INDC(NDS)-0833, 2021). A site's number counts its element's sites in the structure's order.", "Spin–orbit coupling is left out, which can move the gradients at and beside Hf. In our tests it moved some heavy elements' by next to nothing, and Bi's in Bi₂Se₃ by over half.", "The remaining notes are on the crystal's structure and ground state.", "The gap in r²SCAN is typically 20 to 30% too narrow, by our tests."], "structure": {"cell": {"a": 10.433, "b": 4.249, "c": 6.736, "beta": 115.42}, "sites": [["Hf", "4i", 0.0228, 0, 0.28], ["Hf", "4i", 0.3267, 0, 0.9079], ["O", "4i", 0.1384, 0, 0.6175], ["N", "4i", 0.1588, 0, 0.0505], ["N", "4i", 0.4712, 0, 0.7721]], "relaxed_in": "r²SCAN", "starting_structure": "a calculated one from the Alexandria database"}, "values": {"sites": {"Hf1": {"Vzz_1e21_V_per_m2": 29.7, "asymmetry": 0.27, "isotope": "177Hf", "quadrupole_coupling_size_MHz": 2422, "highest_NQR_line_MHz": 515}, "Hf2": {"Vzz_1e21_V_per_m2": 18.1, "asymmetry": 0.58, "isotope": "177Hf", "quadrupole_coupling_size_MHz": 1477, "highest_NQR_line_MHz": 305}, "O": {"Vzz_1e21_V_per_m2": -1.68, "asymmetry": 0.55, "isotope": "17O", "quadrupole_coupling_size_MHz": 1.04, "highest_NQR_line_MHz": 0.296}, "N1": {"Vzz_1e21_V_per_m2": 2.05, "asymmetry": 0.43, "Vzz_axis": "at 86° to its shortest bond (to Hf)", "isotope": "14N", "quadrupole_coupling_size_MHz": 1.01, "highest_NQR_line_MHz": 0.869}, "N2": {"Vzz_1e21_V_per_m2": -2.03, "asymmetry": 0.2, "Vzz_axis": "at 26° to its shortest bond (to Hf)", "isotope": "14N", "quadrupole_coupling_size_MHz": 1.0, "highest_NQR_line_MHz": 0.803}}}, "ground_state": {"method": "r²SCAN", "program": "dft", "energy_above_hull_meV_per_atom": 78, "magnetic_order": "none"}, "notes_on_the_results": {"notes": ["By Löwdin's projections, N1's p orbital along the axis of Vzz holds 1.40 electrons, and the two across it 1.46 each on average; N2's p orbital along the axis of Vzz holds 1.48 electrons, and the two across it 1.41 each on average. These counts move charge from anions to cations, so they compare only between sites with like neighbours, and to about 0.03 electron. In our tests an imbalance of under 0.2 electron followed the gradient poorly.", "The remaining notes are on the crystal's structure and ground state.", "The crystal lies 78 meV per atom above another structure of this formula, one from the Materials Project in space group P1."]}, "run_times": {"this_property": ["r²SCAN single point with electric field gradients (10 atoms, 288 k-points): 22 s on 4 vCPUs (AMD EPYC).", "r²SCAN single point (10 atoms, 288 k-points): 29 s on 4 vCPUs (AMD EPYC).", "Together these used 3.4 vCPU-minutes."]}}